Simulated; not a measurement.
{"formula": "CuGaAlO4", "space_group": "P4_122", "property": "effective masses", "method": {"name": "r²SCAN without spin–orbit coupling or phonons, as the bare bands' conductivity masses, averaged over each edge's carriers at 300 K", "program": "The DFT code and BoltzTraP2 26.3.1"}, "notes": ["A carrier's mass is the harmonic mean over directions.", "The distance to the next band is the least at one k-point, among the states within 0.1 eV of the edge.", "The moments are held in their order, which a real crystal may have lost at 300 K. Another order, even of nearly the same energy, can halve or double a heavy mass.", "Values are capped at 50 mₑ. A heavier mass is only rough, and the interpolation's noise can make it far too light.", "The remaining notes are on the crystal's structure and ground state.", "r²SCAN can choose the wrong magnetic order, or give one to a crystal that really has none."], "caution": "Some of these results are doubtful; see the notes after them.", "structure": {"cell": {"a": 5.679, "c": 8.469}, "sites": [["Cu", "4a", 0, 0.2426, 0], ["Ga", "4c", 0.256, 0.256, 0.375], ["Al", "4b", 0.5, 0.2455, 0], ["O", "8d", 0.0217, 0.2653, 0.7357], ["O", "8d", 0.2646, 0.4823, 0.985]], "relaxed_in": "r²SCAN", "starting_structure": "a calculated one from the Open Quantum Materials Database"}, "values": {"electron_mass_mₑ": 16, "electron_masses_by_direction_mₑ": {"in the ab plane": 11, "along c": "over 50"}, "electron_density_of_states_mass_mₑ": 26, "effective_density_of_conduction_states_at_300_K_per_cm3": 3.3e+21, "distance_to_the_next_conduction_band_of_its_spin_eV": 0.0, "hole_mass_mₑ": 46, "hole_masses_by_direction_mₑ": {"in the ab plane": "over 50", "along c": 22}, "hole_density_of_states_mass_mₑ": 29, "effective_density_of_valence_states_at_300_K_per_cm3": 4e+21, "distance_to_the_next_valence_band_of_its_spin_eV": 0.0}, "ground_state": {"method": "r²SCAN", "program": "dft", "energy_above_hull_meV_per_atom": 30, "magnetic_order": "antiferromagnetic"}, "notes_on_the_results": {"notes": ["Electrons: 11.1 mₑ in the ab plane and 560 along c, with a harmonic mean of 16.5. Their density-of-states mass, with all bands and valleys, is 25.7 mₑ. Two bands of one spin meet at the edge, to within 5 meV.", "Holes: 97 mₑ in the ab plane and 22.2 along c, with a harmonic mean of 45.7. Their density-of-states mass, with all bands and valleys, is 29.2 mₑ. At the edge's own wavevector, the next band of its spin lies 0.04 eV lower. Among the states within 0.1 eV of the edge, that vertical distance falls to zero.", "The gap of these bands, 1.08 eV, is well under HSE06's, 3.83, but HSE06 can overstate the gaps of such compounds, so either may be the nearer.", "The magnetic cell is twice as large as the crystal's primitive cell. That folds the bands, so the next band can be the same one, brought from another wavevector.", "The remaining notes are on the crystal's structure and ground state.", "Without a U, the gap in r²SCAN of a compound with moments on an open d shell can be several times too narrow."], "on_the_method": {"known_error": "We have no test on magnets or on bands as narrow as its electrons' and holes', whose masses depend strongly on the functional, and whose real carriers often hop as small polarons."}}, "run_times": {"this_property": ["r²SCAN single point with band energies, 6 runs (56 atoms, 96 k-points, spin-polarised): from 66 s (bands at 18 k-points) to 4.9 min (bands at 160 k-points) on 16 vCPUs (AMD EPYC), summing to 22 min.", "BoltzTraP2, band interpolation and Boltzmann transport (56 atoms, 16 bands, 68 irreducible k-points): 6 s on 4 vCPUs (AMD EPYC).", "Together these used 5.7 vCPU-hours."]}}